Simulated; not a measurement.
{"formula": "(H3O)Nd(SO4)2", "space_group": "P2_1/c", "property": "orbital make-up of the electronic states", "method": {"name": "r²SCAN+rVV10, with Löwdin's projections of the states", "program": "our DFT code", "known_error": "In our tests on 61 crystals, our DFT code and VASP agreed within 0.05 eV on a centre and 1 point on a share nine times in ten, but another choice of orbitals often changes a share by 10 to 60% of itself, and typically moves a centre by 0.1 eV, or by 0.3 for an early metal's d and 0.7 for a metal's p."}, "notes": ["Our DFT code projects the states on free atoms' orbitals, made orthogonal by Löwdin's method, and our own script averages over energy, so counts and shares are approximate.", "A shell's centre is the mean energy of the middle 80% of its filled states, over all its element's atoms, and its marks are the means around their 10% and 90% points. Its count includes its share of the bonds, so a formally empty shell has one too.", "What a shell has below the lowest energy that is counted, as in the 2s bands of N, O and F, is left out, so its count can be short.", "Energies are from the valence-band top, and states are counted down to −12 eV. A shell may have gaps between its marks, so its centre is a mean and needn't be a level. Weight in a distant band can pull a mark far out, and the centre too.", "The shares of the highest filled and the lowest empty state are means over any states that are degenerate with them. Those within 0.3 eV can differ, since a flatter band nearby can outweigh that state.", "The rest of the states lies in shells that aren't named, such as most elements' outer s, or in no orbital, as between the atoms. Most metals' empty p shells aren't projected on, so their neighbours' counts and shares take in part of that weight.", "The d shell of Nd is wide enough to take in part of the neighbours' states, so its weight in the filled states can be too high.", "The remaining notes are on the crystal's structure and ground state.", "The crystal lies 7 meV per atom above another structure of this formula, one from Alexandria in space group P2_1/c too but with its atoms arranged differently.", "A real form can lie above another if it is made at high pressure or temperature. DFT can also misrank two forms, as r²SCAN puts rutile above anatase, and hcp Co above bcc.", "Nd is calculated as trivalent, with its 4f electrons held in the core, so their moment and levels are left out. Its PAW file is pslibrary's, regenerated with an added f projector that was set by agreement with VASP.", "The gap in r²SCAN+rVV10 is usually too narrow, but the 4f levels that are left out, above all Pr's and Tb's, can really lie inside a wide gap, and make the real one narrower still."], "caution": "The crystal's structure or ground state is in some doubt; see the notes after the results.", "structure": {"cell": {"a": 8.597, "b": 6.967, "c": 10.619, "beta": 90.96}, "sites": [["Nd", "4e", 0.0586, 0.1688, 0.3456], ["H", "4e", 0.3525, 0.5304, 0.6601], ["H", "4e", 0.4105, 0.7443, 0.1297], ["H", "4e", 0.4667, 0.071, 0.8672], ["S", "4e", 0.1917, 0.6646, 0.3913], ["S", "4e", 0.2774, 0.3502, 0.0825], ["O", "4e", 0.1005, 0.5093, 0.323], ["O", "4e", 0.1326, 0.6781, 0.5199], ["O", "4e", 0.115, 0.0704, 0.5627], ["O", "4e", 0.1512, 0.6619, 0.8129], ["O", "4e", 0.2645, 0.1949, 0.1791], ["O", "4e", 0.3112, 0.2653, 0.9582], ["O", "4e", 0.3568, 0.6291, 0.392], ["O", "4e", 0.3836, 0, 0.6211], ["O", "4e", 0.4362, 0.628, 0.6662]], "relaxed_in": "r²SCAN+rVV10", "starting_structure": "a measured one from the Crystallography Open Database"}, "values": {"filled_shells": {"Nd 5d": {"electrons_per_atom": 1.1, "centre_eV": -3.98, "lower_mark_eV": -7.7, "upper_mark_eV": -0.9}, "H 1s": {"electrons_per_atom": 0.4, "centre_eV": -8.52, "lower_mark_eV": -9.3, "upper_mark_eV": -6.2}, "S 3p": {"electrons_per_atom": 1.2, "centre_eV": -6.04, "lower_mark_eV": -6.9, "upper_mark_eV": -3.9}, "O 2p": {"electrons_per_atom": 4.9, "centre_eV": -3.07, "lower_mark_eV": -7.5, "upper_mark_eV": -0.4}}, "shares_within_0.3_eV_of_the_valence_band_top_percent": {"O 2p": 98, "Nd 5d": 1, "the rest": 1}, "shares_within_0.3_eV_of_the_conduction_band_bottom_percent": {"Nd 5d": 81, "O 2p": 7, "S 3p": 4, "the rest": 8}, "shares_of_the_highest_filled_state_percent": {"O 2p": 99, "the rest": 1}, "shares_of_the_lowest_empty_state_percent": {"Nd 5d": 79, "O 2p": 7, "S 3p": 4, "the rest": 9}}, "ground_state": {"method": "r²SCAN+rVV10", "program": "our DFT code", "energy_above_hull_meV_per_atom": 7, "magnetic_order_without_4f_moments": "none"}, "notes_on_the_results": {"notes": ["The remaining notes are on the crystal's structure and ground state.", "Its volume ends 7% smaller than in the measured structure from which it began. The calculation leaves out thermal and zero-point expansion.", "Started from a learned potential's guess instead, DFT relaxes the crystal into another form, with space group P2_1/c and 10.50 Å³ per atom, which is 12 meV per atom lower, and which the energy above the hull doesn't count."]}, "run_times": {"this_property": ["Our DFT code, r²SCAN+rVV10 single point with density of states (60 atoms, 36 k-points, 336-point k-mesh for the density of states): 2.5 min on 16 vCPUs (AMD EPYC)."]}}